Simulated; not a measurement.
{"formula": "Lu5Ga3", "space_group": "P6_3/mcm", "property": "Bader charges", "method": {"name": "r²SCAN, with Bader's analysis of the density", "program": "our DFT code", "known_error": "In our tests on over 100 crystals, our DFT code's and VASP's mean charges of an element differed by 0.01 e in the median, and by about 0.3 e at most, in perchlorates, where our DFT code's match a calculation with all the electrons."}, "notes": ["Sites are numbered by element in the order of the structure's list, and are given only where an element's atoms differ by 0.05 e or more.", "A Bader charge is not an oxidation state: in a salt it's usually smaller, and in an alloy it also counts how the atoms share the space.", "Our own script averages the atoms' charges, and gives any maximum of the density on a bond between two like atoms of a non-metal or metalloid to those atoms.", "Electrons between the atoms, as in an electride, count as an atom's unless the density has a maximum there.", "The remaining notes are on the crystal's structure and ground state.", "A real form can lie above another if it is made at high pressure or temperature. DFT can also misrank two forms, as r²SCAN puts rutile above anatase, and hcp Co above bcc."], "structure": {"cell": {"a": 8.385, "c": 6.261}, "sites": [["Lu", "4d", "1/3", "2/3", 0], ["Lu", "6g", 0.2441, 0, 0.25], ["Ga", "6g", 0.6009, 0, 0.25]], "relaxed_in": "r²SCAN", "starting_structure": "a calculated one from the Materials Project"}, "values": {"mean_charges_e": {"Lu": 1.28, "Ga": -2.13}, "charges_of_unlike_sites_e": {"Lu1": 1.37, "Lu2": 1.22}, "mean_basin_volumes_Å3": {"Lu": 18.9, "Ga": 31.9}}, "ground_state": {"method": "r²SCAN", "program": "our DFT code", "energy_above_hull_meV_per_atom": 22, "magnetic_order": "none"}, "notes_on_the_results": {"notes": ["The remaining notes are on the crystal's structure and ground state.", "Another structure of this formula, one built by analogy with a form of Ho₅Ga₃, in space group P4/ncc, lies 15 meV per atom below the crystal."]}, "run_times": {"this_property": ["Our DFT code, r²SCAN single point with Bader charges (16 atoms, 288 k-points): 88 s on 4 vCPUs (AMD EPYC)."]}}